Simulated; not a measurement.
{"formula": "ZrV6Sn4", "space_group": "R-3m", "property": "orbital make-up of the electronic states", "method": {"name": "r²SCAN, with Löwdin's projections of the states", "program": "our DFT code", "known_error": "In our tests on 61 crystals, our DFT code and VASP agreed within 0.05 eV on a centre and 1 point on a share nine times in ten, but another choice of orbitals often changes a share by 10 to 60% of itself, and typically moves a centre by 0.1 eV, or by 0.3 for an early metal's d and 0.7 for a metal's p."}, "notes": ["Our DFT code projects the states on free atoms' orbitals, made orthogonal by Löwdin's method, and our own script averages over energy, so counts and shares are approximate.", "A shell's centre is the mean energy of the middle 80% of its filled states, over all its element's atoms, and its marks are the means around their 10% and 90% points. Its count includes its share of the bonds, so a formally empty shell has one too.", "Energies are from the Fermi level, and states are counted down to −17 eV. A shell may have gaps between its marks, so its centre is a mean and needn't be a level. Weight in a distant band can pull a mark far out, and the centre too.", "Densities of states are of both spins, and are converged to about 5%, except beside narrow peaks and in dips. Those at the Fermi level are averaged over about 0.1 eV, so beside a steep edge they take in its tail.", "The rest of the states lies in shells that aren't named, such as most elements' outer s, or in no orbital, as between the atoms. Most metals' empty p shells aren't projected on, so their neighbours' counts and shares take in part of that weight.", "These states are calculated without spin–orbit coupling, which would split Sn 5p.", "The remaining notes are on the crystal's structure and ground state.", "r²SCAN can give a metal moments that are too large, or that the real one lacks, and can choose the wrong order."], "caution": "The crystal's structure or ground state is in some doubt; see the notes after the results.", "values": {"filled_shells": {"Zr 4d": {"electrons_per_atom": 3.2, "centre_eV": -2.24, "lower_mark_eV": -6.1, "upper_mark_eV": -0.8}, "V 3d": {"electrons_per_atom": 4.0, "centre_eV": -1.66, "lower_mark_eV": -3.7, "upper_mark_eV": -0.5}, "Sn 5s": {"electrons_per_atom": 1.4, "centre_eV": -8.31, "lower_mark_eV": -10.0, "upper_mark_eV": -4.5}, "Sn 5p": {"electrons_per_atom": 3.1, "centre_eV": -3.37, "lower_mark_eV": -6.1, "upper_mark_eV": -1.5}}, "states_at_the_fermi_level_per_eV_per_atom": 0.44, "mean_states_per_eV_per_atom_in_ranges_from_the_fermi_level": {"−1.5 to 0 eV": 0.9, "−0.3 to 0 eV": 0.44, "0 to 0.3 eV": 0.61, "0 to 1.5 eV": 1.08}, "shares_at_the_fermi_level_percent": {"V 3d": 82, "Zr 4d": 8, "Sn 5p": 5, "the rest": 5}, "states_at_the_fermi_level_per_eV_per_atom_of_its_element": {"Zr 4d": 0.38, "V 3d": 0.67, "Sn 5s": 0.005, "Sn 5p": 0.06}}, "structure": {"cell": {"a": 5.504, "c": 21.868}, "sites": [["Zr", "3a", 0, 0, 0], ["V", "18h", 0.1528, 0.8472, 0.4391], ["Sn", "6c", 0, 0, 0.13], ["Sn", "6c", 0, 0, 0.3295]], "relaxed_in": "r²SCAN", "starting_structure": "a calculated one from the Open Quantum Materials Database"}, "ground_state": {"method": "r²SCAN", "program": "our DFT code", "energy_above_hull_meV_per_atom": 39, "magnetic_order": "ferrimagnetic", "kind_of_order_is_decided_in_this_method": false}, "notes_on_the_results": {"notes": ["Within 1.5 eV of the Fermi level the density of states, per eV and atom and averaged over about 0.1 eV, is highest (1.77) at +1.45 eV. Within 1.5 eV of the Fermi level it is lowest (0.42) at −0.10 eV.", "The remaining notes are on the crystal's structure and ground state.", "The magnetic order is undecided, since the lowest states are too close to rank with confidence.", "In its magnetic order, a distortion strains the crystal by up to 0.4% and shifts atoms by up to 0.03 Å, which is averaged out in the structure that is given."]}, "run_times": {"this_property": ["Our DFT code, r²SCAN single point with density of states (11 atoms, 8×8×8 k-mesh, 14×14×14 k-mesh for the density of states, spin-polarised): 4.1 min on 16 vCPUs (AMD EPYC)."]}}